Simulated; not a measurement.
{"formula": "BaVAsO6", "space_group": "P312", "property": "elastic stiffness", "method": {"name": "r²SCAN, from the stresses under strains of about 1% with the atoms relaxed, at 0 K", "program": "dft", "known_error": "In our tests of r²SCAN on semiconductors and insulators without moments, the bulk modulus was typically 6% from the measured one (167 crystals), and the shear modulus 4%, mostly too high (57)."}, "notes": ["The constants are the independent ones, in Voigt's notation, with x along a and y in the plane of a and b.", "The first three moduli are a polycrystal's, as Hill's means of Reuss's and Voigt's bounds, and they give the sound speeds and the Debye temperature. The hydrostatic bulk modulus is a single crystal's, in the limit of zero pressure. The minimum conductivity is Cahill's estimate of what vibrations alone would carry in the same solid fully disordered, at high temperature, and isn't the crystal's.", "An elastically stable crystal can still have unstable vibrations.", "The remaining notes are on the crystal's structure and ground state.", "The gap in r²SCAN is typically 20 to 30% too narrow, by our tests."], "caution": "Some of these results are doubtful; see the notes after them.", "structure": {"cell": {"a": 4.983, "c": 5.75}, "sites": [["Ba", "1a", 0, 0, 0], ["V", "1d", "1/3", "2/3", 0.5], ["As", "1f", "2/3", "1/3", 0.5], ["O", "6l", 0.3991, 0.0058, 0.6829]], "relaxed_in": "r²SCAN", "starting_structure": "a calculated one from the Alexandria database"}, "values": {"bulk_modulus_GPa": 111, "shear_modulus_GPa": 43.8, "young_modulus_GPa": 116, "poisson_ratio": 0.33, "elastically_stable": true, "elastic_constants_GPa": {"C11": 231, "C12": 120, "C13": 57.4, "C33": 134, "C44": 38.0, "C15": -22.9}, "density_g_per_cm3": 4.82, "hydrostatic_bulk_modulus_GPa": 104, "bulk_modulus_bounds_GPa": [104, 118], "shear_modulus_bounds_GPa": [37.0, 50.5], "universal_anisotropy_index": 2.0, "bulk_over_shear_modulus": 2.54, "young_moduli_along_x_y_z_GPa": [131, 131, 116], "linear_compressibilities_along_x_y_z_per_TPa": [1.9, 1.9, 5.82], "longitudinal_sound_speed_km_per_s": 5.93, "transverse_sound_speed_km_per_s": 3.01, "mean_sound_speed_km_per_s": 3.38, "debye_temperature_K": 420, "minimum_lattice_thermal_conductivity_W_per_m_K": 1.2}, "ground_state": {"method": "r²SCAN", "program": "dft", "energy_above_hull_meV_per_atom": 83, "magnetic_order": "none"}, "notes_on_the_results": {"notes": ["The crystal is so anisotropic that its polycrystal's shear modulus, and what follows from that, is only a rough guide.", "The remaining notes are on the crystal's structure and ground state.", "The crystal lies 83 meV per atom above another structure of this formula, one from the Materials Project in space group P2_1/c."]}, "run_times": {"this_property": ["r²SCAN relaxation in a fixed cell for the elastic constants, 4 runs (9 atoms, 180 k-points, 6 steps): 18 to 54 s each on 16 vCPUs, summing to 2.2 min.", "r²SCAN relaxation in a fixed cell for the elastic constants (9 atoms, 180 k-points, 2 steps): 15 s on 4 vCPUs (Intel Xeon).", "Together these used 36 vCPU-minutes."]}}